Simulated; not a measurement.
{"formula": "Zn2Ge2AsP3", "space_group": "C2", "property": "Bader charges", "method": {"name": "r²SCAN, with Bader's analysis of the density", "program": "our DFT code", "known_error": "In our tests on over 100 crystals, our DFT code's and VASP's mean charges of an element differed by 0.01 e in the median, and by about 0.3 e at most, in perchlorates, where our DFT code's match a calculation with all the electrons."}, "notes": ["A Bader charge is not an oxidation state: in a salt it's usually smaller, and in an alloy it also counts how the atoms share the space.", "Our own script averages the atoms' charges, and gives any maximum of the density on a bond between two like atoms of a non-metal or metalloid to those atoms.", "The remaining notes are on the crystal's structure and ground state.", "The gap in r²SCAN is typically 20 to 30% too narrow, by our tests."], "structure": {"cell": {"a": 12.141, "b": 5.493, "c": 5.511, "beta": 116.75}, "sites": [["Zn", "4c", 0.1291, 0, 0.87], ["Ge", "4c", 0.1264, 0.5134, 0.3812], ["As", "2a", 0, 0.2565, 0], ["P", "2b", 0, 0.7553, 0.5], ["P", "4c", 0.2501, 0.2593, 0.7442]], "relaxed_in": "r²SCAN", "starting_structure": "a calculated one from the Open Quantum Materials Database"}, "values": {"mean_charges_e": {"Zn": 0.64, "Ge": 0.71, "As": -0.55, "P": -0.71}, "mean_basin_volumes_Å3": {"Zn": 14.8, "Ge": 17.2, "As": 26.4, "P": 24.6}}, "ground_state": {"method": "r²SCAN", "program": "our DFT code", "energy_above_hull_meV_per_atom": 4, "magnetic_order": "none"}, "run_times": {"this_property": ["Our DFT code, r²SCAN single point with Bader charges (8 atoms, 245 k-points): 15 s on 4 vCPUs (AMD EPYC)."]}}